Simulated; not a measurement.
{"material": "amorphous Nb₀.₆Sc₀.₄O₂.₁ on 4H-SiC", "family": "amorphous insulators on GaN and silicon carbide", "design": {"channel": "4H-SiC", "host": "Nb", "guest": "Sc", "share": 0.4, "nitrogen": 0}, "what": "one cell of amorphous Nb₀.₆Sc₀.₄O₂.₁", "formula": "Nb19Sc13O67", "method": "Quenched from the melt with the learned potential PET-MAD, which also gave the vibrations, and relaxed with its cell in r²SCAN (our DFT code). The gap with vibrations is from one snapshot, so its difference from the gap at rest is noisy. A gap is at Γ. It passes over one filled level for every 20 anions, and up to as many empty ones that are spread over fewer than ten atoms. The number of empty levels that are passed over is 1 in r²SCAN, 1 in HSE06, and in dielectric-dependent PBE0 1 at rest and 0 in the snapshot. So those four gaps may not all end on the same level. With no empty level passed over in each, and the same filled ones, the gaps would be 3.42, 4.46, 5.18 and 5.20 eV. Our DFT code is version 0.2.0, and VASP is version 6.6.1, in our patched build r10. PET-MAD gives forces in two ways, as the gradient of its energy and by a quicker direct prediction, which needn't agree with it. This cell was quenched with the gradient, and the glasses in the method's own check against measurements with the direct forces. The optical permittivity is from r²SCAN in VASP.", "check_against_measurements": {"summary": "Barriers for holes were compared with 18 photoemission values from three groups, mostly of simple oxides on GaN. A change of insulator within one group's values was 0.63 eV off, against 1.03 eV for predicting no change, but among the metal oxides alone it was hardly better than predicting no change. Barriers for electrons failed the same check (1.6 eV off, no better than no change), and oxynitrides, the interface's own dipole and the other properties are unchecked.", "properties": {"barrier for holes": {"bar": "missed, with an error in a change of 0.63 eV, where 0.5 was allowed and predicting no change gives 1.03", "least_change_taken_as_resolved": "0.65 eV"}}, "failed": {"barrier for electrons": "an error in a change of 1.63 eV, against a bar of 0.50 and 1.60 for predicting no change"}}, "known_limit": "Against 12 measured cases on GaN and SiC, ten of this method's conduction edges were within about 0.8 eV, as often high as low. MgO's was about 3 eV too low, and that of an oxide of Al and Ti 1.5 eV too high. So a change in the barrier for electrons between insulators was no better than predicting none.", "caveats": ["By our own rule, a cell is partly crystallised if its cations' strongest Bragg peak is over half a perfect crystal's. Glassy ones have 0.15 to 0.4 of it, and some lie between.", "The hybrid's gaps of these glasses can miss those of real films by about 2 eV either way. Silica's is 9.9 eV against a measured 8.9 (Afanas'ev and Stesmans, 2000), and MgO's barriers on GaN are 2.3 eV for holes and 0.1 for electrons, against a measured 1.2 and 2.8 (Supardan and colleagues, 2019)."], "quench_ps": 13.8, "partly_crystallised": false, "density_g_cm3": 3.983, "optical_permittivity_zz": 4.099, "gap_ev": {"r2scan": 3.724, "hse06": 4.783, "dielectric_dependent_pbe0": 5.498, "dielectric_dependent_pbe0_with_vibrations": 5.205}, "cations": {"Nb": {"anions_around": 5.368, "median_bond_angstrom": 1.936}, "Sc": {"anions_around": 5.923, "median_bond_angstrom": 2.123}}, "largest_force_left_ev_angstrom": 0.012, "structure_from_learned_potential": {"lattice_angstrom": [[11.359, 0.0, 0.0], [0.0, 11.359, 0.0], [0.0, 0.0, 11.359]], "sites_fractional": [["Nb", 0.7993, 0.5616, 0.3213], ["O", 0.1003, 0.1996, 0.7214], ["O", 0.2679, 0.5243, 0.2899], ["O", 0.4578, 0.8108, 0.1373], ["Nb", 0.394, 0.9584, 0.6047], ["Sc", 0.5575, 0.2006, 0.7078], ["Sc", 0.0675, 0.8058, 0.5333], ["Nb", 0.1057, 0.5291, 0.795], ["O", 0.6069, 0.8153, 0.3643], ["O", 0.061, 0.9467, 0.4319], ["O", 0.4635, 0.0761, 0.2086], ["Sc", 0.6001, 0.8607, 0.771], ["O", 0.0267, 0.8945, 0.6994], ["O", 0.4851, 0.7708, 0.8741], ["O", 0.3534, 0.8523, 0.3238], ["Sc", 0.7562, 0.1694, 0.9131], ["Nb", 0.4852, 0.7452, 0.291], ["O", 0.0881, 0.2785, 0.9733], ["Nb", 0.0162, 0.2843, 0.6051], ["O", 0.6762, 0.1884, 0.3072], ["O", 0.1334, 0.0392, 0.8933], ["O", 0.2312, 0.0545, 0.2768], ["O", 0.232, 0.3744, 0.8021], ["O", 0.8489, 0.2957, 0.1222], ["O", 0.2552, 0.5759, 0.7188], ["Nb", 0.382, 0.4436, 0.702], ["O", 0.235, 0.8192, 0.8593], ["O", 0.4592, 0.8036, 0.6204], ["Sc", 0.8586, 0.7232, 0.7129], ["Nb", 0.0644, 0.039, 0.2999], ["Nb", 0.1869, 0.2257, 0.8667], ["O", 0.3065, 0.6602, 0.0366], ["O", 0.8414, 0.3189, 0.5939], ["O", 0.637, 0.3624, 0.7066], ["Nb", 0.0613, 0.9657, 0.0375], ["Nb", 0.7808, 0.1316, 0.5662], ["O", 0.982, 0.9256, 0.202], ["Nb", 0.3457, 0.9628, 0.1953], ["O", 0.3861, 0.9702, 0.0166], ["O", 0.4319, 0.6585, 0.443], ["Nb", 0.7846, 0.9022, 0.977], ["O", 0.7825, 0.5679, 0.7307], ["O", 0.7733, 0.9893, 0.4941], ["O", 0.6237, 0.1854, 0.5323], ["O", 0.9624, 0.8245, 0.0048], ["Sc", 0.7708, 0.8157, 0.4592], ["Sc", 0.5227, 0.0877, 0.0125], ["O", 0.7481, 0.1191, 0.726], ["O", 0.0997, 0.5335, 0.9533], ["O", 0.5171, 0.0112, 0.7047], ["O", 0.3123, 0.4189, 0.0714], ["O", 0.0237, 0.6589, 0.7516], ["Sc", 0.5768, 0.671, 0.5614], ["O", 0.2821, 0.0444, 0.7026], ["O", 0.1513, 0.6551, 0.4815], ["Sc", 0.5187, 0.1703, 0.3823], ["Nb", 0.7868, 0.4061, 0.7335], ["O", 0.9954, 0.4173, 0.7243], ["O", 0.2387, 0.8462, 0.6104], ["O", 0.4907, 0.5587, 0.6589], ["O", 0.5506, 0.3347, 0.0982], ["O", 0.8146, 0.3273, 0.8736], ["O", 0.1065, 0.3575, 0.496], ["O", 0.906, 0.7539, 0.5501], ["O", 0.0748, 0.1068, 0.1164], ["O", 0.4107, 0.2894, 0.6634], ["Sc", 0.1071, 0.4989, 0.3845], ["O", 0.6903, 0.7866, 0.631], ["Nb", 0.4262, 0.3505, 0.9897], ["Nb", 0.1695, 0.9306, 0.7597], ["O", 0.5703, 0.2021, 0.885], ["Nb", 0.3636, 0.795, 0.9762], ["O", 0.8403, 0.6017, 0.1569], ["Nb", 0.9271, 0.7431, 0.1663], ["O", 0.7683, 0.8063, 0.8436], ["O", 0.8646, 0.7463, 0.3222], ["O", 0.8838, 0.0374, 0.9649], ["Sc", 0.1818, 0.544, 0.1134], ["O", 0.1998, 0.8971, 0.0954], ["O", 0.084, 0.4262, 0.2148], ["Sc", 0.3013, 0.6703, 0.5705], ["O", 0.4518, 0.4472, 0.8604], ["O", 0.7617, 0.8312, 0.1164], ["O", 0.7127, 0.4295, 0.2754], ["O", 0.5055, 0.5809, 0.2578], ["O", 0.7032, 0.6217, 0.4451], ["O", 0.3427, 0.2061, 0.9498], ["O", 0.0722, 0.6762, 0.184], ["Nb", 0.4033, 0.4879, 0.3674], ["O", 0.9302, 0.5093, 0.3927], ["O", 0.453, 0.3323, 0.3561], ["Nb", 0.698, 0.2829, 0.1799], ["O", 0.952, 0.1433, 0.5449], ["O", 0.6814, 0.144, 0.0743], ["O", 0.6383, 0.9722, 0.9248], ["O", 0.9987, 0.1842, 0.3117], ["O", 0.4244, 0.0426, 0.4728], ["Sc", 0.0179, 0.2803, 0.154], ["O", 0.3311, 0.4771, 0.5212]]}, "structure_after_r2scan": {"lattice_angstrom": [[10.973, 0.087, -0.33], [0.087, 11.423, 0.127], [-0.33, 0.127, 11.394]], "sites_fractional": [["Nb", 0.7623, 0.5398, 0.3158], ["O", 0.1261, 0.2331, 0.7088], ["O", 0.2781, 0.5242, 0.2907], ["O", 0.4476, 0.7926, 0.1504], ["Nb", 0.3835, 0.9905, 0.601], ["Sc", 0.5696, 0.2144, 0.7035], ["Sc", 0.0526, 0.7834, 0.4748], ["Nb", 0.1027, 0.5235, 0.8038], ["O", 0.6285, 0.8252, 0.3435], ["O", 0.0792, 0.9558, 0.4299], ["O", 0.4776, 0.0704, 0.2139], ["Sc", 0.5805, 0.8589, 0.7703], ["O", 0.9762, 0.9042, 0.7486], ["O", 0.4699, 0.7749, 0.8773], ["O", 0.3696, 0.8551, 0.3376], ["Sc", 0.7746, 0.1868, 0.9192], ["Nb", 0.4979, 0.7397, 0.3079], ["O", 0.0824, 0.2718, 0.9558], ["Nb", 0.0203, 0.2989, 0.5871], ["O", 0.6965, 0.1632, 0.3109], ["O", 0.136, 0.0438, 0.8862], ["O", 0.2416, 0.0557, 0.2685], ["O", 0.2669, 0.3776, 0.8405], ["O", 0.8419, 0.2744, 0.084], ["O", 0.2395, 0.556, 0.7062], ["Nb", 0.3865, 0.4469, 0.7166], ["O", 0.2148, 0.8251, 0.8707], ["O", 0.4198, 0.8334, 0.6205], ["Sc", 0.8654, 0.7482, 0.7326], ["Nb", 0.0728, 0.0443, 0.2939], ["Nb", 0.1886, 0.2085, 0.8659], ["O", 0.2966, 0.6554, 0.0315], ["O", 0.8392, 0.3275, 0.5783], ["O", 0.6248, 0.4036, 0.6682], ["Nb", 0.0622, 0.9642, 0.0267], ["Nb", 0.7885, 0.1303, 0.5679], ["O", 0.9912, 0.9298, 0.197], ["Nb", 0.3586, 0.9578, 0.1998], ["O", 0.3984, 0.9646, 0.0257], ["O", 0.4501, 0.6563, 0.4556], ["Nb", 0.7706, 0.9158, 0.9813], ["O", 0.7798, 0.5817, 0.7133], ["O", 0.7728, 0.9809, 0.5226], ["O", 0.6273, 0.1897, 0.5303], ["O", 0.9556, 0.8252, 0.0168], ["Sc", 0.7651, 0.8095, 0.4739], ["Sc", 0.5226, 0.093, 0.0068], ["O", 0.7666, 0.1412, 0.7276], ["O", 0.094, 0.5081, 0.961], ["O", 0.5135, 0.033, 0.701], ["O", 0.3257, 0.4203, 0.0781], ["O", 0.0222, 0.6602, 0.7847], ["Sc", 0.6166, 0.6167, 0.6058], ["O", 0.2413, 0.0298, 0.6787], ["O", 0.1618, 0.645, 0.4583], ["Sc", 0.523, 0.1679, 0.3744], ["Nb", 0.7903, 0.4186, 0.713], ["O", 0.9927, 0.4286, 0.7092], ["O", 0.176, 0.8057, 0.6215], ["O", 0.4634, 0.5988, 0.6863], ["O", 0.5453, 0.2827, 0.0933], ["O", 0.8115, 0.3486, 0.8557], ["O", 0.1074, 0.3692, 0.4786], ["O", 0.9126, 0.7566, 0.5695], ["O", 0.0791, 0.1037, 0.1055], ["O", 0.407, 0.2885, 0.6848], ["Sc", 0.0971, 0.5073, 0.3587], ["O", 0.6747, 0.7797, 0.6341], ["Nb", 0.4183, 0.3504, 0.9791], ["Nb", 0.1396, 0.9059, 0.7437], ["O", 0.5917, 0.2088, 0.8787], ["Nb", 0.3548, 0.7951, 0.9843], ["O", 0.7985, 0.6319, 0.1867], ["Nb", 0.9191, 0.7591, 0.1853], ["O", 0.7519, 0.8073, 0.8571], ["O", 0.9019, 0.7854, 0.3458], ["O", 0.8882, 0.0357, 0.9539], ["Sc", 0.1848, 0.5415, 0.1134], ["O", 0.2074, 0.8925, 0.0958], ["O", 0.0857, 0.4191, 0.2019], ["Sc", 0.3108, 0.6735, 0.577], ["O", 0.4833, 0.4515, 0.8684], ["O", 0.7567, 0.8479, 0.1244], ["O", 0.7179, 0.3944, 0.256], ["O", 0.5375, 0.572, 0.2795], ["O", 0.7068, 0.6153, 0.4537], ["O", 0.3514, 0.1927, 0.9528], ["O", 0.0558, 0.6606, 0.1972], ["Nb", 0.4176, 0.4861, 0.378], ["O", 0.9148, 0.51, 0.3776], ["O", 0.4669, 0.3337, 0.3538], ["Nb", 0.7028, 0.2455, 0.1736], ["O", 0.9615, 0.1516, 0.5391], ["O", 0.699, 0.1027, 0.0724], ["O", 0.6173, 0.971, 0.9106], ["O", 0.9986, 0.1888, 0.2945], ["O", 0.4095, 0.0692, 0.4642], ["Sc", 0.0201, 0.2769, 0.1352], ["O", 0.3635, 0.4679, 0.533]]}, "run_times": ["r²SCAN and HSE06 on the channel's crystal in our DFT code (8 atoms): 8 s on 16 vCPUs (Intel Xeon).", "melt and quench of the insulator on the channel with PET-MAD, 10 runs (273 atoms): 717 to 2,547 s each on 16 vCPUs (AMD EPYC, Intel Xeon).", "r²SCAN relaxation of the stack in our DFT code, 10 runs (369 atoms): 213 to 732 s each on 16 vCPUs (AMD EPYC, Intel Xeon).", "melt, quench and vibrations of the glass with PET-MAD, on its energy's gradient, 6 runs (99 atoms): 1,687 to 1,873 s each on 4 vCPUs (Intel Xeon).", "r²SCAN relaxation of the glass in our DFT code, 6 runs (99 atoms): 183 to 858 s each on 16 vCPUs (AMD EPYC, Intel Xeon).", "levels of the glass in our DFT code, once with HSE06 and twice with dielectric-dependent PBE0, 6 runs (99 atoms): 219 to 718 s each on 16 vCPUs (AMD EPYC, Intel Xeon)."]}